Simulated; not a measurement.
{"property": "capture of carriers at a defect's level", "host": "β-Ga₂O₃", "formula": "Ga2O3", "space_group": "C2/m", "defect": "S on a site of O next to S on a site of O", "symbol": "S_O–S_O", "level": "(+2/+1)", "lies_on": "site 1 of O's 3 kinds (3 Ga at a mean 1.91 Å in the crystal) and site 1 of O's 3 kinds (3 Ga at a mean 1.91 Å in the crystal)", "series": ["Capture at the levels of S_O–S_O in β-Ga₂O₃", "Capture at the (+2/+1) level of S_O in β-Ga₂O₃, alone and with a neighbouring defect"], "method": "Every value is calculated by DFT, and not measured, in our plane-wave PAW DFT code. Each is under its method's name: the screened hybrid HSE06; DD-r²SCAN, which is r²SCAN with a share of 1/ε∞ = 0.265 of unscreened exact exchange; the middle-range hybrid HISS; or plain r²SCAN, whose gap is too narrow. The cell has 170 sites, on r²SCAN's lattice, with one mean-value k-point and smooth cutoffs centred on 510 eV (HSE06 and HISS) and 540 eV (DD-r²SCAN and r²SCAN). Each charge's start came from a search of many sites, shapes and spins in r²SCAN and HSE06, on an earlier build. HSE06 relaxed those starts. To find two states that a downhill path joins, one charge's structure is then given the other charge and relaxed. Each method relaxed both states at those spins, and followed each along the line through the minima, with closed shells kept unpolarised. Lower electronic states were searched for at both minima's structures, and not at the other points. The points take a looser SCF tolerance than the default, which moved a test's energy by under 0.2 meV. Where the carrier leaves its orbital on the defect, the difference of the two curves is extended as a straight line. Levels have Kumagai and Oba's correction (Phys. Rev. B 89, 195205), and count from that method's own band edges. The ions beyond the cell are added, as a second vibration that a point charge displaces, to the relaxation energies, Huang–Rhys factors, light, barriers and cross-sections. Cross-sections follow Alkauskas, Yan and Van de Walle (Phys. Rev. B 90, 075202), on each method's anharmonic curves. All take HSE06's electron–phonon coupling with the bands within 26 meV of the edge, uncorrected for the cell's charge, and a point charge's Sommerfeld factor at HSE06's harmonic mean mass. That analysis is by our own code. There is no spin–orbit coupling, dispersion term, vibrational entropy or narrowing of the gap by vibrations.", "lab_check": {"result": "This kind missed most of the marks that were set before it was compared with measurements. Only its levels passed. The figures are HSE06's, mostly for Si, Ge and GaN, and no gate oxide or silicon nitride was checked.", "levels": "Passed in HSE06 and DD-r²SCAN, and missed in the other two. 55 of 57 were found, and missed by 0.13 eV on average (10% of the gap), and by up to 0.67. DD-r²SCAN's missed by 0.13, HISS's by 0.18 and r²SCAN's by 0.28. Differences within a host missed by 0.14 eV, which is 90% of their mean size, though those over 0.2 eV had the right sign in 93% of pairs. The only three in oxides (Ga₂O₃ and ZnO) were all about 0.4 eV too shallow (34 to 71% of their depth). HSE06's gaps of GaN and AlN are 8% too narrow, and the other hybrids' 5 to 16% too wide. Oxides' gaps may be further off.", "relaxation_energies": "Missed. 20 were too large by 0.17 eV on average (53% of the measured mean), as an offset and not a factor, and the other hybrids' were larger still. In GaN about 0.07 eV of that comes from how the measured ones are defined. Changes within a host were good to 28%, and those over 0.1 eV had the right sign in 96% of pairs. Ten phonon energies were 37% too low, largely as they leave out the ions beyond the cell.", "light": "Missed. All 16 energies were too low, by 0.45 eV on average (17%; DD-r²SCAN's missed by 12% and HISS's by 11%) and by up to 1.3 in ZnO, though changes over 0.2 eV within a host all had the right sign. Ten widths in GaN were within 11% on average, but their order was unreliable.", "cross_sections": "Missed badly. 30 of 44 got a value. The 16 that release under three times their relaxation energy were off by a median factor of 10, and by up to 10⁵. The other 14 were off by a median factor of about 6,000, and by up to 10¹⁰ or more, nearly all too low, as were all 7 at attractive centres.", "barriers": "Missed. The cross-sections' own had a value for only 11, which missed by 0.02 eV on average, or as much as their size. Of the 16 classical barriers on the curves, 8 were under 0.1 eV, and the rest were 0.12 to 2.3 eV. So a high barrier or a small cross-section here doesn't show that the real capture is slow."}, "known_error": "A random sample, of 69 levels of 25 defects, was repeated in HSE06 in a cell about twice as large, at one k-point. In gaps over 2 eV the levels moved by 0.3% of the gap on average, the relaxation energies by 1.5% of their mean and the barriers by 5% of theirs. In narrower gaps those were 1.3%, 7% and 27%, the last mostly in a few cases. Cross-sections typically moved under twofold, but at worst by over 10⁵ (in Ge). By the later, fuller set of those repeats, about one in nine distances between the minima, and one in seven Huang–Rhys factors, moved by 10% or more. Searching 26 crossings in all coordinates changed their barriers by about 20% of their mean, and lowered 5 by over 0.1 eV. In a small cell, VASP's HSE06 repeated 172 sums of the two relaxation energies to 0.3% of their mean in the wider gaps, and to 0.5% in the narrower. In one more it ended in another electronic state, and was 55% higher. A barrier that rests on an extended curve is rough. Searching 61 defects again, with three times the random moves, found a lower state at 7 of their 183 stable charges (4%).", "definitions": "Q is the mass-weighted distance along the straight line from the higher charge's minimum (x = 0) to the lower's (x = 1). A charge's relaxation energy is its energy at the other's structure above its own minimum. Its phonon energy is from the cell's curvature along Q about that minimum, and its Huang–Rhys factor counts the phonons in its relaxation. A barrier on the curves is the least classical energy at which the two states meet, with the carrier at its band's edge. Tunnelling or a crossing off the line can make a real activation energy far lower, and a repulsive centre's field adds to it. Marcus's is (released − λ)²/4λ, for the mean relaxation energy λ, where the two are within twofold. A capture is inverted if it releases more than the final charge's relaxation energy. Light's energies are vertical ones, between the level and that band's edge. They're given where they lie in the gap and both charges keep the carrier on the defect, and don't show that it glows. A width is at half height, for a Gaussian. It takes one vibration along the line for all those in the cell, and so is narrower than they would give wherever soft and stiff ones both take part. A cross-section is for direct capture by many phonons alone, into one final structure, and is the coefficient over √(3kT/m), with the density-of-states mass. It leaves out capture through excited or hydrogen-like states, other vibrations, Auger capture and light, so a real one can be far larger. The carrier is taken to be in its band, though many oxides trap holes by themselves. A host's atom between the sites, with an empty site beside it, has sometimes just swung aside by about 1 Å, with its bonds whole. A small v is a vacancy.", "notes_with_values_in_HSE06_unless_they_name_another_method": ["In this host HSE06 traps a hole with no defect, about 0.24 eV from its band's edge. So a defect binds one only by as much as its level is deeper than that.", "Some of these results are doubtful; see the notes after them."], "band_gap_eV": {"HSE06": 4.21, "DD-r²SCAN": 5.54, "HISS": 5.39, "r²SCAN": 3.02}, "level_above_valence_band_eV": {"HSE06": 2.44, "DD-r²SCAN": 3.07, "HISS": 3.11, "r²SCAN": 1.47}, "distance_between_the_minima_u½Å": {"HSE06": 2.85, "DD-r²SCAN": 2.86, "HISS": 2.85, "r²SCAN": 2.87}, "longest_move_of_an_atom_Å": {"HSE06": 0.22, "DD-r²SCAN": 0.23, "HISS": 0.23, "r²SCAN": 0.23}, "part_of_each_relaxation_energy_from_ions_beyond_the_cell_eV": 0.3, "states": [{"charge": 2, "net_spin_μB": 0, "structure_in_HSE06": "One S lies 0.55 Å from a 3-fold site of O, with 1 S at 2.04 Å, 3 Ga at 2.27 to 2.63 Å and 2 O at 2.91 Å. One S lies 0.55 Å from a 3-fold site of O, with 1 S at 2.04 Å, 3 Ga at 2.27 to 2.63 Å and 2 O at 2.91 Å. Those two atoms are 2.04 Å apart.", "relaxation_energy_eV": {"HSE06": 1.67, "DD-r²SCAN": 1.81, "HISS": 1.91, "r²SCAN": 1.45}, "phonon_energy_meV": {"HSE06": 45, "DD-r²SCAN": 48, "HISS": 49, "r²SCAN": 43}, "Huang_Rhys_factor": {"HSE06": 34.0, "DD-r²SCAN": 35.0, "HISS": 37.0, "r²SCAN": 30.0}}, {"charge": 1, "net_spin_μB": 1, "structure_in_HSE06": "One S lies 0.37 Å from a 3-fold site of O, with 3 Ga at 2.22 to 2.36 Å and 1 S at 2.44 Å. One S lies 0.37 Å from a 3-fold site of O, with 3 Ga at 2.22 to 2.36 Å and 1 S at 2.44 Å. Those two atoms are 2.44 Å apart.", "relaxation_is_a_rough_one_from_an_extended_curve_in": "r²SCAN", "relaxation_energy_eV": {"HSE06": 1.67, "DD-r²SCAN": 1.86, "HISS": 1.9, "r²SCAN": 1.6}, "phonon_energy_meV": {"HSE06": 37, "DD-r²SCAN": 38, "HISS": 39, "r²SCAN": 36}, "Huang_Rhys_factor": {"HSE06": 41.0, "DD-r²SCAN": 44.0, "HISS": 45.0, "r²SCAN": 40.0}}], "electron_capture": {"reaction": "S_O–S_O(+2) + e⁻ → S_O–S_O(+1)", "centre": "attractive", "energy_released_eV": {"HSE06": 1.77, "DD-r²SCAN": 2.47, "HISS": 2.28, "r²SCAN": 1.55}, "barrier_rests_on_an_extended_curve_in": "HSE06, DD-r²SCAN, HISS and r²SCAN", "barrier_on_the_curves_eV": {"HSE06": 0.0, "DD-r²SCAN": 0.07, "HISS": 0.03, "r²SCAN": 0.0}, "Marcus's_barrier_eV": {"HSE06": 0.0, "DD-r²SCAN": 0.06, "HISS": 0.02, "r²SCAN": 0.0}, "emitted_light_eV": {"HSE06": 0.09, "DD-r²SCAN": 0.62, "HISS": 0.38}, "absorbed_light_that_frees_the_carrier_eV": {"HSE06": 3.44, "DD-r²SCAN": 4.28, "HISS": 4.2, "r²SCAN": 3.0}, "doubts_on_the_cross_section": "The coupling along the line is very weak, as it is where symmetry forbids it, so other vibrations, or a band just past the edge, may carry the capture. An attractive centre often captures much faster through its hydrogen-like states.", "direct_multiphonon_cross_section_at_300_K_cm²": {"HSE06": 2e-16, "DD-r²SCAN": 3.6e-17, "HISS": 1e-16, "r²SCAN": 2e-16}, "its_range_among_the_hybrids_in_decades": 0.7, "in_HSE06": {"coupling_eV_per_u½Å": 0.0013, "coupling_taken_at": "S_O–S_O(+1)", "Sommerfeld_factor_at_300_K": 15.0, "coefficient_at_300_K_cm³_per_s": 4.6e-09, "cross_section_cm²": {"150 K": 4.4e-16, "450 K": 1.2e-16}, "its_activation_energy_near_300_K_eV": -0.03}}, "hole_capture": {"reaction": "S_O–S_O(+1) + h⁺ → S_O–S_O(+2)", "centre": "repulsive", "energy_released_eV": {"HSE06": 2.44, "DD-r²SCAN": 3.07, "HISS": 3.11, "r²SCAN": 1.47}, "barrier_on_the_curves_eV": {"r²SCAN": 0.0}, "Marcus's_barrier_eV": {"HSE06": 0.09, "DD-r²SCAN": 0.21, "HISS": 0.19, "r²SCAN": 0.0}, "emitted_light_eV": {"HSE06": 0.77, "DD-r²SCAN": 1.26, "HISS": 1.2}, "its_width_at_0_K_eV": {"HSE06": 0.58, "DD-r²SCAN": 0.6, "HISS": 0.63}, "absorbed_light_that_frees_the_carrier_eV": {"HSE06": 4.12, "DD-r²SCAN": 4.93, "HISS": 5.01}, "doubts_on_the_cross_section": "A point charge overstates the repulsion of so heavy or weakly screened a carrier.", "direct_multiphonon_cross_section_at_300_K_cm²": {"HSE06": 9.7e-21, "DD-r²SCAN": 8.6e-23, "HISS": 3.2e-22, "r²SCAN": 2.7e-19}, "its_range_among_the_hybrids_in_decades": 2.1, "in_HSE06": {"coupling_eV_per_u½Å": 0.022, "coupling_taken_at": "S_O–S_O(+2)", "Sommerfeld_factor_at_300_K": 1.4e-05, "coefficient_at_300_K_cm³_per_s": 5.9e-14, "cross_section_cm²": {"150 K": 1.6e-22, "450 K": 8.8e-20}, "its_activation_energy_near_300_K_eV": 0.15}}, "agreement_between_methods": {"the_level_lies": {"in the gap's upper half": "HSE06, DD-r²SCAN and HISS", "in the gap's lower half": "r²SCAN"}, "the_lower_barrier_on_the_curves_is": {"the electron's": "HSE06, DD-r²SCAN and HISS", "neither, within 0.05 eV or both too high": "r²SCAN"}, "the_electron's_capture_is": {"inverted": "HSE06, DD-r²SCAN and HISS", "not inverted": "r²SCAN"}, "the_hole's_capture_is": {"inverted": "HSE06, DD-r²SCAN, HISS and r²SCAN"}, "range_of_λ_among_the_hybrids_as_percent_of_its_mean": 13}, "atoms_in_HSE06": {"orbital_that_takes_the_carrier": "By Löwdin's projections at x = 0.5 and one k-point, which can make like atoms differ, it has 34% on S2 (mostly p), 34% on S1 (mostly p), 5% on Ga6 (mostly p) and 5% on Ga5 (mostly p), and 2% on the half of the atoms that is furthest from the defect.", "bonds_and_near_distances_that_change_most_Å_from_+2_to_+1": ["S1–S2 2.042 → 2.443", "Ga6–S1 2.628 → 2.362", "Ga5–S2 2.628 → 2.362", "Ga4–S1 2.364 → 2.307", "Ga3–S2 2.364 → 2.307", "Ga1–S1 2.270 → 2.218"], "columns": "atom | place at x = 0, in Å from the defect's middle | move to x = 1, in Å | moments at x = 0 and 1, in μB | Bader charges likewise", "nearest_atoms": ["S1 | -0.79 0.56 0.32 | -0.09 0.16 0.13 | 0.00 0.34 | -0.53 -0.77", "S2 | 0.79 -0.56 -0.32 | 0.09 -0.16 -0.13 | 0.00 0.34 | -0.53 -0.77", "Ga1 | -1.86 0.73 -1.68 | 0.05 0.02 0.12 | 0.00 0.01 | 1.89 1.87", "Ga2 | 1.86 -0.73 1.68 | -0.05 -0.02 -0.12 | 0.00 0.01 | 1.89 1.87", "Ga3 | 1.64 0.93 -1.94 | -0.02 -0.03 0.03 | 0.00 0.01 | 1.98 1.97", "Ga4 | -1.64 -0.93 1.94 | 0.02 0.03 -0.03 | 0.00 0.01 | 1.98 1.97", "Ga5 | 1.57 -2.44 -1.98 | 0.01 0.02 0.05 | 0.00 0.05 | 2.00 1.97", "Ga6 | -1.57 2.44 1.98 | -0.01 -0.02 -0.05 | 0.00 0.05 | 2.00 1.97"]}, "curves_in_HSE06": {"columns": "x | Q in u½Å | the cell's energy in eV above its own minimum, of S_O–S_O(+2) | of S_O–S_O(+1). Brackets mark a point that the curve leaves out, as one charge's electrons are changing their state there or before it, and a dash one that wasn't obtained.", "points": ["-0.95 | -2.71 | 2.644 | –", "-0.74 | -2.10 | 1.438 | –", "-0.51 | -1.46 | 0.634 | –", "-0.29 | -0.82 | 0.181 | (1.997)", "0.00 | 0.00 | 0.000 | 1.376", "0.25 | 0.71 | 0.111 | 0.779", "0.50 | 1.42 | 0.406 | 0.342", "0.75 | 2.14 | 0.839 | 0.084", "1.00 | 2.85 | 1.373 | 0.000", "1.32 | 3.77 | 2.169 | 0.136", "1.68 | 4.78 | 3.147 | 0.602", "2.03 | 5.78 | (4.229) | 1.416", "2.38 | 6.78 | (5.524) | 2.636"]}, "host_crystal": {"primitive_cell_Å": ["0.0000 3.0398 0.0000", "-1.3888 0.0000 5.6410", "6.1283 -1.5199 0.0022"], "supercell_matrix": [[-2, -2, -1], [-4, 1, 0], [1, -1, -2]], "nearest_image_Å": 12.6, "means_over_directions_in_r²SCAN": {"optical_permittivity": 3.78, "static_permittivity": 11.0, "mean_longitudinal_optical_phonon_meV": 80}, "masses_of_one_band_and_valley_in_HSE06": {"electron": {"density_of_states": 0.27, "harmonic_mean": 0.27}, "hole": {"density_of_states": 3.7, "harmonic_mean": 3.6}}}, "notes_on_the_results": {"notes_with_values_in_HSE06_unless_they_name_another_method": ["S_O–S_O(+1) is never the lowest charge (a negative U), by at least 0.32 eV: +2 and 0 are equal at 2.12 eV from the valence band's edge."]}, "run_times": ["HSE06 relaxation and search for lower electronic states in our DFT code, 3 runs (170 atoms): 20 to 40 s each on one H100.", "HSE06 in our DFT code: both charges' relaxations, the points of both curves, and the searches for lower electronic states (170 atoms): 172 s on one H100.", "HSE06 relaxation of the perfect supercell, and band edges in the primitive cell, in our DFT code (170 atoms): 19 s on one H200.", "HSE06 electron–phonon couplings with the band edges in our DFT code (170 atoms): 153 s on one H100.", "DD-r²SCAN in our DFT code: both charges' relaxations, the points of both curves, and the searches for lower electronic states (170 atoms): 229 s on one H100.", "DD-r²SCAN relaxation of the perfect supercell, and band edges in the primitive cell, in our DFT code (170 atoms): 17 s on one H200.", "HISS in our DFT code: both charges' relaxations, the points of both curves, and the searches for lower electronic states (170 atoms): 215 s on one H100.", "HISS relaxation of the perfect supercell, and band edges in the primitive cell, in our DFT code (170 atoms): 51 s on one H200.", "r²SCAN in our DFT code: both charges' relaxations, the points of both curves, and the searches for lower electronic states (170 atoms): 793 s on 32 vCPUs (Intel Xeon 6975P-C).", "r²SCAN relaxation of the perfect supercell, and band edges in the primitive cell, in our DFT code (170 atoms): 20 s on 32 vCPUs (AMD EPYC)."]}